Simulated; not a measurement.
{"formula": "Ti4CO5", "space_group": "C2/m", "property": "Bader charges", "method": {"name": "r²SCAN+U (U = 1.4 eV on Ti), with Bader's analysis of the density", "program": "our DFT code", "known_error": "In our tests on over 100 crystals, our DFT code's and VASP's mean charges of an element differed by 0.01 e in the median, and by about 0.3 e at most, in perchlorates, where our DFT code's match a calculation with all the electrons."}, "notes": ["Sites are numbered by element in the order of the structure's list, and are given only where an element's atoms differ by 0.05 e or more.", "A Bader charge is not an oxidation state: in a salt it's usually smaller, and in an alloy it also counts how the atoms share the space.", "Our own script averages the atoms' charges, and gives any maximum of the density on a bond between two like atoms of a non-metal or metalloid to those atoms.", "Electrons between the atoms, as in an electride, count as an atom's unless the density has a maximum there."], "caution": "The crystal's structure or ground state is in some doubt; see the notes after the results.", "values": {"mean_charges_e": {"Ti": 2.09, "C": -1.94, "O": -1.28}, "charges_of_unlike_sites_e": {"Ti1": 2.16, "Ti2": 2.02, "O1": -1.35, "O2": -1.32, "O3": -1.21}, "mean_basin_volumes_Å3": {"Ti": 7.6, "C": 12.2, "O": 13.4}}, "structure": {"cell": {"a": 12.669, "b": 2.996, "c": 5.975, "beta": 105.33}, "sites": [["Ti", "4i", 0.17, 0, 0.119], ["Ti", "4i", 0.4956, 0, 0.2541], ["C", "2a", 0, 0, 0], ["O", "2c", 0, 0, 0.5], ["O", "4i", 0.3327, 0, 0.1271], ["O", "4i", 0.3377, 0, 0.6876]], "relaxed_in": "r²SCAN+U (U = 1.4 eV on Ti)", "starting_structure": "a calculated one from the Alexandria database"}, "ground_state": {"method": "r²SCAN+U", "program": "our DFT code", "energy_above_hull_meV_per_atom": 53, "magnetic_order": "none"}, "notes_on_the_results": {"notes": ["The remaining notes are on the crystal's structure and ground state.", "The crystal comes out as a metal with its U, which suits insulators: a U favours moments, and an order of charges or orbitals that would open a gap can be missed."]}, "run_times": {"this_property": ["Our DFT code, r²SCAN+U single point with Bader charges (10 atoms, 972 k-points): 15 s on 16 vCPUs (AMD EPYC)."]}}